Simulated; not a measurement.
{"formula": "Sc4PdIn3", "space_group": "P4/mmm", "property": "magnetic ground state among collinear orders", "method": {"name": "r²SCAN", "program": "our DFT code", "known_error": "On metals with no moment on V to Ni or in an f shell in our tests, it told rightly whether a magnet has a net moment or is an antiferromagnet in 4 of 7, gave moments to 7 of 18 that have no magnetic order, and made weak magnets' moments several times too large. Its competing phases and elements may have used any of our builds. Put on one zero, their energies agreed within 0.13 meV per atom in nine of ten, but about one magnetic run in fifty ended in another state."}, "notes": ["The moments are spins alone, and a site's is that within a sphere whose radius is about 0.4 of its atom's shortest bond.", "A label such as Sc1 counts that element's sites, in the structure's order.", "r²SCAN can give a metal moments that are too large, or that the real one lacks, and can choose the wrong order."], "caution": "Some of these results are doubtful; see the notes after them.", "values": {"magnetic_order": "antiferromagnetic", "kind_of_order_is_decided_in_this_method": false, "net_moment_μB_per_formula_unit": 0.0, "site_moments_μB": {"Sc1": [0.05, -0.05], "Sc2": [0.36, -0.36]}, "list_of_orders": [{"order": "the ground state's order (spins opposed in none of the Sc2–Sc2 pairs at 3.26 Å, all at 4.25 Å and none at 11.80 Å)", "energy_meV_per_magnetic_atom": -5.5}, {"order": "spins opposed in none of the Sc2–Sc2 pairs at 3.26 Å, all at 4.25 Å and all at 11.80 Å", "energy_meV_per_magnetic_atom": -4.8}, {"order": "spins opposed in none of the Sc2–Sc2 pairs at 3.26 Å, none at 4.25 Å and all at 11.80 Å", "energy_meV_per_magnetic_atom": -0.6}, {"order": "parallel spins", "energy_meV_per_magnetic_atom": 0}]}, "structure": {"cell": {"a": 3.266, "c": 15.975}, "sites": [["Sc", "2g", 0, 0, 0.1026], ["Sc", "2g", 0, 0, 0.3672], ["Pd", "1c", 0.5, 0.5, 0], ["In", "1d", 0.5, 0.5, 0.5], ["In", "2h", 0.5, 0.5, 0.2354]], "relaxed_in": "r²SCAN", "starting_structure": "a calculated one from the Alexandria database"}, "ground_state": {"method": "r²SCAN", "program": "our DFT code", "energy_above_hull_meV_per_atom": 38}, "repeats": [{"of": "relaxation and ground state", "report": ["VASP relaxed Sc₄PdIn₃ again in r²SCAN, from our DFT code's structure but with its own starting spins, with VASP's own PAW files and energies of the elements. Our DFT code's values are in brackets.", "It has space group P4/mmm, with a = 3.277 Å (3.266 Å), c = 15.885 Å (15.975 Å), and no atom shifted by more than 0.004 Å within the cell.", "Formation energy: −0.636 eV per atom (−0.634).", "Volume: 21.33 Å³ per atom (21.30).", "Gap: 0.00 eV (0.00).", "Net moment: 0.00 μB per formula unit (0.00).", "Largest site moment: 0.35 μB (0.36).", "Magnetism: antiferromagnetic, with no net moment. Spins are parallel out to 3.28 Å, and opposed in all of the Sc2–Sc2 pairs at 4.21 Å and in none at 4.63 Å. The spins form alternating (001) layers, 4.2 to 11.7 Å apart. The moments within atomic spheres, whose radii are about 0.4 of each atom's shortest bond and so grow with it, are Sc2 ±0.35 μB.", "No state is clearly lower than this one, of those found from 13 collinear starts (one more did not converge). On the structure relaxed from parallel spins, rougher runs with fewer k-points give the states these energies in meV per magnetic atom, by the share of Sc2–Sc2 pairs that are opposed: none at 3.25 Å, all at 4.26 Å and none at 11.84 Å, −5.2; this order (none at 3.25 Å, all at 4.26 Å and all at 11.84 Å), −4.2; none at 3.25 Å, none at 4.26 Å and all at 11.84 Å, −1.1; parallel, 0. With each relaxed and with the full k-points, this state lies 4.9 meV per magnetic atom below parallel spins. The list leaves out further states, from +10.9 up. The atoms that count as magnetic here are half of the Sc."], "run_times": {"this_calculation": ["VASP, r²SCAN single point, 4 runs (8 atoms, light settings): from 2.8 min (32 k-points, spin-polarised) to 66 min (256 k-points, spin-polarised) on 4 vCPUs, summing to 91 min.", "VASP, r²SCAN single point, 13 runs (spin-polarised): from 8.1 min (8 atoms, 288 k-points) to 3.9 h (16 atoms, 128 k-points, light settings) on 16 vCPUs, summing to 20 h.", "The learned potential PET-OMat, finite-difference Hessian to precondition DFT's relaxation, 4 runs: from 9 s (16 atoms) to 20 s (8 atoms) on 4 vCPUs, summing to 62 s.", "VASP, r²SCAN relaxation, 4 runs (spin-polarised, 4 steps): from 18 min (8 atoms, 288 k-points) to 2.5 h (16 atoms, 144 k-points) on 16 vCPUs, summing to 3.5 h.", "VASP, r²SCAN single point, unfinished (32 atoms, 64 k-points, spin-polarised, light settings): 6.0 h on 16 vCPUs (AMD EPYC).", "VASP, r²SCAN single point with band energies (8 atoms, 288 k-points, bands at 96 k-points, spin-polarised): 19 min on 16 vCPUs (AMD EPYC).", "Together these used 484 vCPU-hours."]}}], "notes_on_the_results": {"notes": ["By their coarse meshes of k-points, the list's energies can be several meV off.", "The magnetic order is undecided, since the lowest states are too close to rank with confidence. One of them has a net moment of 0.8 μB per formula unit, and the values are for another. Spins are parallel out to 3.27 Å, and opposed in all of the Sc2–Sc2 pairs at 4.24 Å and in none at 4.62 Å. The spins form (001) layers 4.2 to 11.7 Å apart, two up and two down.", "This is the lowest state found from 14 collinear starts. The list's distances and energies, per magnetic atom, are from rougher runs with fewer k-points, on the structure relaxed from parallel spins. With the two compared states relaxed and with the full k-points, this state lies 3.5 meV per magnetic atom below parallel spins. The list leaves out further states, from +9.1 up. The atoms that count as magnetic here are half of the Sc."]}}